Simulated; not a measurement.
{"fragment": "BH3", "formula": "BH3", "covered_by": "B*, 16 in the cell, or 11.8 a nm²", "face": "Ru(10-15)", "about": "Part of a network of reactions for the thermal atomic layer deposition of Ru on itself. The slab was cut from the crystal at rev-vdW-DF2's lattice (a = 2.711, c = 4.276 Å), and is 7.2 Å thick, with its lowest 50% of atoms held. It has narrow (0001) terraces, between steps of both close-packed sorts. In rev-vdW-DF2's tests of this slab with Cl, CO and an adatom, a finer k-mesh than the energies' moved an energy of adsorption by up to 0.01 eV (0.6%), a wider cell (where the site was the same) by 0.01 eV (0.6%), and more held layers by 0.13 eV (7.0%), where the percentages are of those energies' mean size.", "method": "Plane-wave PAW DFT in our DFT code. rev-vdW-DF2 made the structures and vibrations, from starts that learned potentials proposed, and r²SCAN+rVV10, optB88-vdW and RPBE are single points on those structures. optB88-vdW is close kin to rev-vdW-DF2, so their agreement shows little. RPBE has no dispersion, so it binds large fragments too weakly, to the slab and to each other. A star marks what is adsorbed. Energies are electronic, with no zero-point energy unless they say so. PET-MAD ran with D3 dispersion. The slab is Ru80, with its lowest 40 atoms held, in a cell of 1.35 nm² by 22.5 Å, with a dipole correction. Its k-mesh is 2×2 shifted for structures and 3×3 for energies, which are extrapolated from a Gaussian smearing of 0.2 eV. Each energy had a search for lower electronic states. rev-vdW-DF2's also tested for a magnet, and the other methods have spin only where it found one. In a bond or a structure the slab's atoms are marked (s) and the layer's (l), and z is from the slab's highest atom under the layer alone. Atoms count as bonded within 1.22 times the sum of their covalent radii plus 0.1 Å, and hollows of different stacking aren't told apart. Wavenumbers are with the slab held still, so by the reduced mass the stretch of a bond to one of its atoms is too low, by up to about half where that atom is much the lighter. The layer is held still too, so the stretch of a heavy atom's bond to one of its light atoms can be several times too low. The layer serves as the surface. Its atoms stay near their places in the lowest arrangement found in which all touch the slab, and none of the slab's moves by over about 1.8 Å. Each energy is taken against that layer alone. Whatever the equation names is added to the whole layer. Whether such a layer would form, or last at a process's temperature, isn't tested here.", "the_layer_alone_in_rev-vdW-DF2": {"copies_by_their_bonds": {"B to 5 Ru": 8, "B to 4 Ru": 3, "B to 3 Ru": 3, "B to 6 Ru": 2}, "contacts_of_bonding_length_between_copies": {"B–B": 10}, "copies_under_a_slab_atom": 1, "it_rebuilds_the_face": "It moves atoms of the slab by up to about 1.6 Å."}, "known_errors": ["Against 9 binding energies of H, O and small molecules on Ru, Rh and Ir, derived from measurements, the mean absolute error was 0.33 eV (29% of the mean size) in rev-vdW-DF2, 0.49 (43%) in r²SCAN+rVV10, 0.33 (29%) in optB88-vdW and 0.29 (25%) in RPBE. In rev-vdW-DF2, all of them were too strong. RPBE's error is mostly that of NH₃ and two alkanes, which it binds too weakly or not at all. In rev-vdW-DF2, 7 differences between them of over 0.2 eV (0.61 on average) were 25% off, and 100% had the right sign. So rev-vdW-DF2 missed our pass mark (0.2 eV and 25%, with differences under 50% off and 85% right in sign). Trends between faces are barely tested. No measured case had a halogen, a precursor or a large ligand, or was on Mo or a compound.", "That check is of clean faces. Among spectators only two values were checked, water's binding among O on Ru and CO's barrier to burning among O on Rh (with 0.44 of a layer, against the measured 0.5), and the mean absolute error was 0.18 eV (20% of the mean size) in rev-vdW-DF2, 0.33 (37%) in r²SCAN+rVV10, 0.18 (21%) in optB88-vdW and 0.27 (30%) in RPBE. These are too few for a pass.", "A lower arrangement may exist. A fragment that is no step's reactant has seldom had such a start.", "Of 161 random states and tops on covered faces, a search twice as long from another seed found one lower by over 0.1 eV for 29 (18%), by 1.12 eV at most, and only a higher one for 25. It found one for 1 of the 2 that had none.", "In 14 random cases with no spin in the narrower cells, VASP's r²SCAN+rVV10 gave the saddles' heights over their two ends within 0.008 eV of this program's on average (1.0% of their mean size), and 0.04 eV at worst."], "search": "The learned potential PET-MAD relaxed 32 starts, and then 16 changes to the lowest. Another learned potential relaxed the lowest again, with more starts. DFT relaxed 5 of the proposed structures.", "reaction": "BH3(g) → BH3*", "its_energy_eV": {"covered": {"rev-vdW-DF2": -2.73, "r²SCAN+rVV10": -2.96, "optB88-vdW": -2.49, "RPBE": -2.12, "range": "0.84 eV, 33% of their mean size (0.47 eV without RPBE)", "signs": "agree"}, "clean": {"rev-vdW-DF2": -2.91, "r²SCAN+rVV10": -3.2, "optB88-vdW": -2.63, "RPBE": -2.26}}, "rise_from_the_clean_face_eV": {"rev-vdW-DF2": 0.18, "r²SCAN+rVV10": 0.24, "optB88-vdW": 0.14, "RPBE": 0.14, "range": "0.10 eV, 57% of their mean size (0.10 eV without RPBE)", "signs": "agree"}, "in_rev-vdW-DF2": {"bonded": "B to 3 Ru; H to 1 Ru (×2)", "bonded_on_the_clean_face": "B to 4 Ru; H to 2 Ru; H to 1 Ru (×2)", "bonds_to_the_slab_Å": {"B1–Ru(s)": [2.24, 2.27, 2.27], "H2–Ru(s)": [1.74], "H3–Ru(s)": [1.73]}, "own_bonds_Å": {"B1–H2": 1.38, "B1–H3": 1.39, "B1–H4": 1.21}, "bader_charge_e": -0.21, "bader_charges_e": {"B1": 0.99, "H2": -0.35, "H3": -0.33, "H4": -0.52}, "work_function_eV": {"the_layer_alone": 5.26, "with_it": 5.23}, "wavenumbers_cm-1": "307 309 472 498 671 703 759 1277 1369 1632 1664 2462", "structure_Å": "B1 0.00 0.00 0.66; H2 -0.59 -1.20 0.97; H3 -0.83 1.07 0.97; H4 0.64 0.09 1.68; Ru(s) 1.03 0.14 -1.32; Ru(s) -1.44 1.17 -0.65; Ru(s) -1.04 -1.50 -0.69"}, "run_times": ["a search for a fragment's layers with the learned potential PET-MAD (112 atoms): 5,247 s on 16 vCPUs (AMD EPYC).", "anneals by molecular dynamics, and relaxations with a learned potential, and not DFT (96 atoms): 111 s on one shared H100.", "relaxations with a learned potential, and not DFT, 2 runs (96 to 100 atoms): 2 to 7 s each on one shared H100.", "rev-vdW-DF2 relaxation of a slab in our DFT code, 10 runs (96 to 100 atoms): 114 to 468 s each on 16 vCPUs (AMD EPYC, Intel Xeon).", "rev-vdW-DF2 single point on a slab in our DFT code, with a search for lower electronic states, 4 runs (96 to 100 atoms): 38 to 1,583 s each on 16 vCPUs (AMD EPYC, Intel Xeon).", "a search for a fragment's poses with the learned potential PET-MAD (100 atoms): 195 s on 16 vCPUs (Intel Xeon).", "r²SCAN+rVV10 single point on a slab in our DFT code, with a search for lower electronic states, 2 runs (96 to 100 atoms): 226 to 272 s each on 16 vCPUs (AMD EPYC).", "optB88-vdW single point on a slab in our DFT code, with a search for lower electronic states, 2 runs (96 to 100 atoms): 104 to 136 s each on 16 vCPUs (AMD EPYC, Intel Xeon).", "RPBE single point on a slab in our DFT code, with a search for lower electronic states, 2 runs (96 to 100 atoms): 113 to 185 s each on 16 vCPUs (AMD EPYC, Intel Xeon).", "rev-vdW-DF2 force constants of an adsorbate by finite differences in our DFT code (100 atoms): 984 s on 16 vCPUs (Intel Xeon)."]}